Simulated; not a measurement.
{"formula": "NpNi2", "space_group": "Fd-3m", "property": "altermagnetism and spin splitting", "method": {"name": "r²SCAN", "program": "dft", "known_error": "Its classing of a given order agreed with a second analysis for all 137 antiferromagnets in our tests, so it is as sure as the calculated order and structure."}, "notes": ["These values belong to the calculated collinear order, which may well not be the real one, and another order would have others.", "In the calculated order, spins are opposed in half of the Np–Np pairs at 3.07 Å. The real crystal's pattern can be another.", "The values leave out spin–orbit coupling.", "The remaining notes are on the crystal's structure and ground state.", "A partly filled 5f shell has several states in r²SCAN, and a calculation can end in one that is up to 0.1 eV per atom above the lowest, with another gap and another ranking of the magnetic orders. In our tests, r²SCAN's volumes for metals with moments on uranium, plutonium or americium ran from 6% too small to 15% too large.", "The moments on neptunium are the spins alone, without the orbital moment, which opposes the spin and is usually as large or larger. The real moments on neptunium, and their order, may be quite different, and in many such metals they vanish.", "DFT can miss strong correlation in the 5f bands of neptunium, so the real states at the Fermi level may be quite different.", "r²SCAN can give a metal moments that are too large, or that the real one lacks, and can choose the wrong order."], "caution": "The crystal's structure or ground state is in some doubt; see the notes after the results.", "structure": {"origin_choice": 2, "cell": {"a": 7.096}, "sites": [["Np", "8a", 0.125, 0.125, 0.125], ["Ni", "16d", 0.5, 0.5, 0.5]], "relaxed_in": "r²SCAN", "starting_structure": "a measured one from the Crystallography Open Database"}, "values": {"is_altermagnet": false, "largest_spin_moment_within_a_sphere_μB": 3.41}, "ground_state": {"method": "r²SCAN", "program": "dft", "energy_above_hull_meV_per_atom": 0, "magnetic_order": "antiferromagnetic"}, "notes_on_the_results": {"notes": ["It isn't an altermagnet, since a translation takes one spin's atoms to the other's, which makes the two spins' bands the same at every k-point. None of the orders that were searched is one.", "The remaining notes are on the crystal's structure and ground state.", "In its magnetic order, a distortion strains the crystal by up to 1.2% and shifts atoms by up to 0.02 Å, which is averaged out in the structure that is given."]}}